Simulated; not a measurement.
{"material": "amorphous Si₀.₉Al₀.₁N₁.₃ on 4H-SiC", "family": "amorphous insulators on GaN and silicon carbide", "design": {"channel": "4H-SiC", "host": "Si", "guest": "Al", "share": 0.1, "nitrogen": 1}, "what": "one cell of amorphous Si₀.₉Al₀.₁N₁.₃", "formula": "Al6N74Si51", "method": "Quenched from the melt with the learned potential PET-MAD, which also gave the vibrations, and relaxed with its cell in r²SCAN (our DFT code). The gap with vibrations is from one snapshot, so its difference from the gap at rest is noisy. A gap is at Γ. It passes over one filled level for every 20 anions, and up to as many empty ones that are spread over fewer than ten atoms. The optical permittivity is from r²SCAN in VASP.", "check_against_measurements": {"summary": "Barriers for holes were compared with 18 photoemission values from three groups, mostly of simple oxides on GaN. A change of insulator within one group's values was 0.63 eV off, against 1.03 eV for predicting no change, but among the metal oxides alone it was hardly better than predicting no change. Barriers for electrons failed the same check (1.6 eV off, no better than no change), and oxynitrides, the interface's own dipole and the other properties are unchecked.", "properties": {"barrier for holes": {"bar": "missed, with an error in a change of 0.63 eV, where 0.5 was allowed and predicting no change gives 1.03", "least_change_taken_as_resolved": "0.65 eV"}}, "failed": {"barrier for electrons": "an error in a change of 1.63 eV, against a bar of 0.50 and 1.60 for predicting no change"}}, "known_limit": "Against 12 measured cases on GaN and SiC, ten of this method's conduction edges were within about 0.8 eV, as often high as low. MgO's was about 3 eV too low, and that of an oxide of Al and Ti 1.5 eV too high. So a change in the barrier for electrons between insulators was no better than predicting none.", "caveats": ["By our own rule, a cell is partly crystallised if its cations' strongest Bragg peak is over half a perfect crystal's. Glassy ones have 0.15 to 0.4 of it, and some lie between.", "The hybrid's gaps of these glasses can miss those of real films by about 2 eV either way. Silica's is 9.9 eV against a measured 8.9 (Afanas'ev and Stesmans, 2000), and MgO's barriers on GaN are 2.3 eV for holes and 0.1 for electrons, against a measured 1.2 and 2.8 (Supardan and colleagues, 2019)."], "quench_ps": 14.1, "partly_crystallised": false, "density_g_cm3": 2.651, "optical_permittivity_zz": 3.831, "gap_ev": {"r2scan": 3.145, "hse06": 4.035, "dielectric_dependent_pbe0": 4.877, "dielectric_dependent_pbe0_with_vibrations": 4.603}, "cations": {"Al": {"anions_around": 4.167, "median_bond_angstrom": 1.872}, "Si": {"anions_around": 3.863, "median_bond_angstrom": 1.73}}, "largest_force_left_ev_angstrom": 0.029, "structure_from_learned_potential": {"lattice_angstrom": [[11.821, 0.0, 0.0], [0.0, 11.821, 0.0], [0.0, 0.0, 11.821]], "sites_fractional": [["N", 0.4077, 0.137, 0.0602], ["N", 0.9621, 0.4793, 0.2839], ["Al", 0.5043, 0.5949, 0.5455], ["N", 0.6901, 0.7862, 0.0189], ["N", 0.8036, 0.6205, 0.887], ["Si", 0.3402, 0.0444, 0.1596], ["N", 0.8488, 0.0367, 0.7388], ["Si", 0.3697, 0.8432, 0.8097], ["N", 0.3976, 0.7, 0.4799], ["Si", 0.7379, 0.0152, 0.6619], ["N", 0.3447, 0.5433, 0.2528], ["Si", 0.1053, 0.0126, 0.0838], ["N", 0.6693, 0.1285, 0.6078], ["Si", 0.1804, 0.7872, 0.7457], ["N", 0.9596, 0.2225, 0.8649], ["Al", 0.2478, 0.8158, 0.0404], ["N", 0.7578, 0.3795, 0.942], ["Si", 0.1342, 0.5485, 0.4959], ["Si", 0.6891, 0.324, 0.0537], ["N", 0.0981, 0.3053, 0.2018], ["Si", 0.6491, 0.1036, 0.951], ["Al", 0.7806, 0.0829, 0.1216], ["Si", 0.7392, 0.8216, 0.1539], ["Si", 0.406, 0.2036, 0.3329], ["N", 0.2874, 0.6703, 0.0507], ["N", 0.9731, 0.0073, 0.1588], ["Si", 0.0954, 0.3766, 0.0714], ["N", 0.3412, 0.3747, 0.7736], ["N", 0.9634, 0.4906, 0.7719], ["Si", 0.7144, 0.7121, 0.3769], ["Si", 0.4153, 0.0175, 0.9736], ["N", 0.1634, 0.4367, 0.4052], ["N", 0.8067, 0.821, 0.3898], ["N", 0.01, 0.8348, 0.5315], ["N", 0.5599, 0.9854, 0.9627], ["N", 0.1931, 0.6495, 0.407], ["N", 0.5726, 0.5526, 0.9175], ["N", 0.3444, 0.9865, 0.8454], ["Si", 0.5158, 0.6416, 0.8138], ["Si", 0.6944, 0.7317, 0.6333], ["Si", 0.4873, 0.0227, 0.4046], ["Si", 0.6794, 0.5865, 0.2049], ["N", 0.2177, 0.8687, 0.4888], ["Si", 0.4065, 0.3503, 0.6462], ["Si", 0.7513, 0.9532, 0.3445], ["Si", 0.2143, 0.3165, 0.4655], ["Si", 0.3119, 0.5101, 0.7152], ["N", 0.4067, 0.4893, 0.6082], ["N", 0.5393, 0.2925, 0.6244], ["N", 0.1781, 0.5189, 0.6342], ["N", 0.2638, 0.2333, 0.355], ["N", 0.3768, 0.6088, 0.8056], ["N", 0.6044, 0.1737, 0.8405], ["Si", 0.7035, 0.4973, 0.8756], ["Si", 0.9948, 0.8534, 0.1638], ["Si", 0.9012, 0.5514, 0.3863], ["N", 0.2006, 0.0848, 0.1715], ["N", 0.1367, 0.924, 0.7288], ["N", 0.1643, 0.3049, 0.9657], ["N", 0.6451, 0.1768, 0.0825], ["Si", 0.0908, 0.5499, 0.7515], ["N", 0.5483, 0.3476, 0.0259], ["Si", 0.5872, 0.8483, 0.951], ["N", 0.7917, 0.0732, 0.9646], ["Si", 0.1824, 0.197, 0.6349], ["Si", 0.8707, 0.1122, 0.8533], ["Si", 0.3492, 0.8208, 0.5372], ["N", 0.4623, 0.3023, 0.2389], ["Si", 0.5005, 0.2399, 0.1066], ["Si", 0.1022, 0.4367, 0.2697], ["N", 0.0704, 0.6974, 0.7102], ["N", 0.41, 0.0594, 0.2849], ["Al", 0.9117, 0.3797, 0.8934], ["N", 0.8367, 0.1718, 0.2371], ["N", 0.8337, 0.6873, 0.655], ["N", 0.1522, 0.4943, 0.1444], ["N", 0.1208, 0.0596, 0.945], ["N", 0.7646, 0.5781, 0.3594], ["N", 0.2456, 0.7809, 0.8765], ["N", 0.0549, 0.1374, 0.3411], ["N", 0.6954, 0.275, 0.4122], ["Si", 0.8407, 0.5679, 0.7535], ["N", 0.0909, 0.2713, 0.5408], ["Si", 0.9386, 0.0844, 0.2786], ["Si", 0.8064, 0.6829, 0.0142], ["Si", 0.3563, 0.602, 0.385], ["Si", 0.1351, 0.7791, 0.409], ["N", 0.3504, 0.9301, 0.0719], ["N", 0.4882, 0.1625, 0.4446], ["N", 0.8842, 0.0098, 0.3929], ["N", 0.9858, 0.5966, 0.4984], ["N", 0.632, 0.7315, 0.4943], ["Al", 0.2763, 0.3963, 0.9088], ["Si", 0.1224, 0.9295, 0.5844], ["N", 0.496, 0.7865, 0.8638], ["Si", 0.1012, 0.1997, 0.892], ["N", 0.7809, 0.578, 0.1079], ["N", 0.6808, 0.8869, 0.6318], ["Si", 0.9677, 0.7075, 0.6034], ["N", 0.4529, 0.9208, 0.5089], ["N", 0.7445, 0.3679, 0.1833], ["N", 0.6258, 0.9701, 0.4082], ["Si", 0.1619, 0.1935, 0.2577], ["Si", 0.2784, 0.6353, 0.9104], ["N", 0.4832, 0.5152, 0.4026], ["N", 0.1188, 0.0691, 0.5661], ["Si", 0.6047, 0.223, 0.5049], ["N", 0.9657, 0.411, 0.0333], ["N", 0.0354, 0.8269, 0.3117], ["Si", 0.7524, 0.2739, 0.289], ["N", 0.1137, 0.8674, 0.0869], ["N", 0.3198, 0.8041, 0.6798], ["N", 0.6619, 0.7299, 0.2425], ["Si", 0.4696, 0.4622, 0.2703], ["N", 0.7322, 0.4776, 0.7375], ["Si", 0.6116, 0.2112, 0.713], ["Si", 0.936, 0.8728, 0.4089], ["N", 0.1875, 0.5344, 0.858], ["Si", 0.5915, 0.8747, 0.5129], ["N", 0.7352, 0.9557, 0.2017], ["Si", 0.5031, 0.4829, 0.0283], ["N", 0.554, 0.5239, 0.1666], ["N", 0.5821, 0.659, 0.6866], ["Si", 0.2831, 0.5473, 0.1235], ["Al", 0.8725, 0.4571, 0.144], ["N", 0.3588, 0.4676, 0.025], ["N", 0.1799, 0.16, 0.7716], ["N", 0.2963, 0.2722, 0.5782], ["Si", 0.1988, 0.0237, 0.8228], ["N", 0.8788, 0.7822, 0.1126], ["Si", 0.0509, 0.1514, 0.4779]]}, "structure_after_r2scan": {"lattice_angstrom": [[11.776, -0.079, -0.152], [-0.079, 11.939, -0.107], [-0.152, -0.107, 11.726]], "sites_fractional": [["N", 0.4075, 0.136, 0.0619], ["N", 0.9611, 0.4781, 0.2822], ["Al", 0.504, 0.5947, 0.5493], ["N", 0.6896, 0.7833, 0.0175], ["N", 0.8037, 0.6179, 0.8854], ["Si", 0.3383, 0.0464, 0.1596], ["N", 0.8509, 0.033, 0.7429], ["Si", 0.3691, 0.8434, 0.8115], ["N", 0.3974, 0.7003, 0.4837], ["Si", 0.7375, 0.0158, 0.6648], ["N", 0.3483, 0.5439, 0.2529], ["Si", 0.1032, 0.0125, 0.0814], ["N", 0.674, 0.1317, 0.6114], ["Si", 0.1796, 0.7877, 0.7446], ["N", 0.959, 0.2235, 0.8636], ["Al", 0.2469, 0.8157, 0.041], ["N", 0.7537, 0.3767, 0.9389], ["Si", 0.1335, 0.5488, 0.4951], ["Si", 0.6876, 0.3236, 0.0521], ["N", 0.096, 0.305, 0.1984], ["Si", 0.6465, 0.1018, 0.9517], ["Al", 0.7747, 0.0838, 0.1243], ["Si", 0.7395, 0.8217, 0.1537], ["Si", 0.4079, 0.2067, 0.3345], ["N", 0.2862, 0.6719, 0.0533], ["N", 0.9734, 0.0051, 0.1578], ["Si", 0.0945, 0.3766, 0.0687], ["N", 0.3416, 0.3778, 0.7745], ["N", 0.9614, 0.4902, 0.768], ["Si", 0.7132, 0.7149, 0.3764], ["Si", 0.4156, 0.0162, 0.9762], ["N", 0.1615, 0.4342, 0.4077], ["N", 0.8055, 0.8242, 0.3915], ["N", 0.0114, 0.8312, 0.531], ["N", 0.5602, 0.9835, 0.968], ["N", 0.1898, 0.6471, 0.405], ["N", 0.5717, 0.5501, 0.9154], ["N", 0.343, 0.9854, 0.8472], ["Si", 0.5144, 0.6415, 0.8141], ["Si", 0.6929, 0.7339, 0.6349], ["Si", 0.4887, 0.0259, 0.4065], ["Si", 0.683, 0.5879, 0.2055], ["N", 0.2181, 0.8674, 0.4867], ["Si", 0.4088, 0.3501, 0.6489], ["Si", 0.7528, 0.9548, 0.3466], ["Si", 0.2136, 0.3154, 0.4678], ["Si", 0.3127, 0.5091, 0.7121], ["N", 0.4082, 0.4862, 0.6076], ["N", 0.5429, 0.2939, 0.6288], ["N", 0.178, 0.5215, 0.6349], ["N", 0.2664, 0.2375, 0.3546], ["N", 0.3739, 0.6106, 0.8038], ["N", 0.5942, 0.1641, 0.8402], ["Si", 0.7014, 0.4937, 0.8716], ["Si", 0.9957, 0.8539, 0.162], ["Si", 0.9001, 0.5501, 0.3839], ["N", 0.1997, 0.0873, 0.1694], ["N", 0.1354, 0.9227, 0.7277], ["N", 0.1656, 0.3063, 0.9644], ["N", 0.6427, 0.1785, 0.0827], ["Si", 0.0896, 0.5501, 0.7517], ["N", 0.5454, 0.347, 0.0249], ["Si", 0.5876, 0.8486, 0.9523], ["N", 0.7902, 0.0764, 0.9671], ["Si", 0.1856, 0.1933, 0.6347], ["Si", 0.8726, 0.1105, 0.8579], ["Si", 0.3492, 0.8216, 0.5378], ["N", 0.4641, 0.3043, 0.2406], ["Si", 0.5003, 0.2415, 0.1071], ["Si", 0.1012, 0.4355, 0.2692], ["N", 0.0699, 0.6961, 0.7117], ["N", 0.4086, 0.0624, 0.2869], ["Al", 0.9084, 0.3789, 0.8875], ["N", 0.8349, 0.1687, 0.2424], ["N", 0.8318, 0.6863, 0.6536], ["N", 0.1532, 0.4933, 0.146], ["N", 0.1162, 0.0601, 0.9426], ["N", 0.764, 0.5824, 0.3542], ["N", 0.2465, 0.7802, 0.8768], ["N", 0.0573, 0.1406, 0.3381], ["N", 0.7011, 0.2798, 0.4155], ["Si", 0.8378, 0.5651, 0.7503], ["N", 0.0914, 0.2675, 0.5435], ["Si", 0.9404, 0.0834, 0.2772], ["Si", 0.8056, 0.6808, 0.0136], ["Si", 0.3602, 0.603, 0.3848], ["Si", 0.1339, 0.7756, 0.4079], ["N", 0.3496, 0.9311, 0.0734], ["N", 0.4946, 0.1653, 0.4454], ["N", 0.8911, 0.0096, 0.3938], ["N", 0.985, 0.5959, 0.4985], ["N", 0.6317, 0.7341, 0.4931], ["Al", 0.2739, 0.3999, 0.9074], ["Si", 0.1244, 0.9288, 0.5823], ["N", 0.4945, 0.7857, 0.8643], ["Si", 0.1012, 0.1998, 0.8905], ["N", 0.7813, 0.5772, 0.1067], ["N", 0.678, 0.888, 0.6359], ["Si", 0.9663, 0.7062, 0.6037], ["N", 0.4531, 0.9214, 0.5062], ["N", 0.7492, 0.365, 0.1827], ["N", 0.6274, 0.9719, 0.4103], ["Si", 0.1624, 0.1964, 0.2555], ["Si", 0.2782, 0.6358, 0.9109], ["N", 0.4885, 0.5208, 0.4045], ["N", 0.1233, 0.0664, 0.5619], ["Si", 0.6119, 0.2269, 0.5083], ["N", 0.9651, 0.4123, 0.0287], ["N", 0.0339, 0.8251, 0.3101], ["Si", 0.7565, 0.2751, 0.2909], ["N", 0.1129, 0.8688, 0.0841], ["N", 0.3182, 0.8063, 0.6797], ["N", 0.6626, 0.7308, 0.2395], ["Si", 0.4729, 0.4634, 0.2719], ["N", 0.7299, 0.4742, 0.7338], ["Si", 0.6092, 0.208, 0.7159], ["Si", 0.9377, 0.872, 0.4083], ["N", 0.1842, 0.5343, 0.8625], ["Si", 0.5916, 0.8754, 0.5119], ["N", 0.7351, 0.9554, 0.2021], ["Si", 0.504, 0.4824, 0.028], ["N", 0.5575, 0.5214, 0.1683], ["N", 0.581, 0.6618, 0.6879], ["Si", 0.2829, 0.5491, 0.1234], ["Al", 0.8722, 0.4569, 0.1389], ["N", 0.3589, 0.472, 0.0249], ["N", 0.1811, 0.1579, 0.7722], ["N", 0.2988, 0.2687, 0.5797], ["Si", 0.1974, 0.0232, 0.8226], ["N", 0.8781, 0.7822, 0.1111], ["Si", 0.0517, 0.1485, 0.4762]]}, "run_times": ["r²SCAN and HSE06 on the channel's crystal in our DFT code (8 atoms): 8 s on 16 vCPUs (Intel Xeon).", "melt, quench and vibrations of the glass with PET-MAD, 6 runs (131 atoms): 1,105 to 1,220 s each on 4 vCPUs (Intel Xeon).", "r²SCAN relaxation of the glass in our DFT code, 6 runs (131 atoms): 86 to 969 s each on 16 vCPUs (AMD EPYC, Intel Xeon).", "levels of the glass in our DFT code, once with HSE06 and twice with dielectric-dependent PBE0, 6 runs (131 atoms): 149 to 343 s each on 16 vCPUs (AMD EPYC, Intel Xeon).", "melt and quench of the insulator on the channel with PET-MAD, 10 runs (307 atoms): 644 to 2,231 s each on 16 vCPUs (AMD EPYC, Intel Xeon).", "r²SCAN relaxation of the stack in our DFT code, 10 runs (403 atoms): 124 to 511 s each on 16 vCPUs (AMD EPYC, Intel Xeon)."]}